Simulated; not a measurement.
{"formula": "In2USnTe4", "space_group": "P2/m", "property": "orbital make-up of the electronic states", "method": {"name": "r²SCAN+rVV10, with Löwdin's projections of the states", "program": "our DFT code", "known_error": "In our tests on 61 crystals, our DFT code and VASP agreed within 0.05 eV on a centre and 1 point on a share nine times in ten, but another choice of orbitals often changes a share by 10 to 60% of itself, and typically moves a centre by 0.1 eV, or by 0.3 for an early metal's d and 0.7 for a metal's p."}, "notes": ["Our DFT code projects the states on free atoms' orbitals, made orthogonal by Löwdin's method, and our own script averages over energy, so counts and shares are approximate.", "A shell's centre is the mean energy of the middle 80% of its filled states, over all its element's atoms, and its marks are the means around their 10% and 90% points. Its count includes its share of the bonds, so a formally empty shell has one too.", "In reality the 5f states of U are much changed by spin–orbit coupling and by correlation, which are left out, so their figures are only a rough guide.", "Densities of states are of both spins, and are converged to about 5%, except beside narrow peaks and in dips. Those at the Fermi level are averaged over about 0.1 eV, so beside a steep edge they take in its tail.", "The rest of the states lies in shells that aren't named, such as most elements' outer s, or in no orbital, as between the atoms. Most metals' empty p shells aren't projected on, so their neighbours' counts and shares take in part of that weight.", "The d shell of U is wide enough to take in part of the neighbours' states, so its weight in the filled states and at the Fermi level can be too high.", "These states are calculated without spin–orbit coupling, which would split In 5p, Sn 5p and Te 5p.", "The remaining notes are on the crystal's structure and ground state.", "A partly filled 5f shell has several states in r²SCAN, and a calculation can end in one that is up to 0.1 eV per atom above the lowest, with another gap and another ranking of the magnetic orders. In our tests, r²SCAN's volumes for metals with moments on uranium ran from 4% too small to 7% too large.", "DFT can miss strong correlation in the 5f bands of uranium, so the real states at the Fermi level may be quite different.", "r²SCAN+rVV10 can give a metal moments that are too large, or that the real one lacks, and can choose the wrong order."], "caution": "The crystal's structure or ground state is in some doubt; see the notes after the results.", "values": {"filled_shells": {"In 5s": {"electrons_per_atom": 1.8, "centre_eV": -3.67, "lower_mark_eV": -6.1, "upper_mark_eV": -0.5}, "In 5p": {"electrons_per_atom": 1.3, "centre_eV": null, "lower_mark_eV": null, "upper_mark_eV": -1.5}, "U 6d": {"electrons_per_atom": 2.3, "centre_eV": null, "lower_mark_eV": null, "upper_mark_eV": -0.6}, "U 5f": {"electrons_per_atom": 3.0, "centre_eV": -0.67, "lower_mark_eV": -2.1, "upper_mark_eV": -0.2}, "Sn 5s": {"electrons_per_atom": 1.9, "centre_eV": -6.05, "lower_mark_eV": -8.8, "upper_mark_eV": -0.9}, "Sn 5p": {"electrons_per_atom": 1.9, "centre_eV": null, "lower_mark_eV": null, "upper_mark_eV": -1.2}, "Te 5s": {"electrons_per_atom": 1.7, "centre_eV": -11.22, "lower_mark_eV": -11.7, "upper_mark_eV": -8.7}, "Te 5p": {"electrons_per_atom": 4.3, "centre_eV": -2.76, "lower_mark_eV": -5.1, "upper_mark_eV": -1.1}}, "states_at_the_fermi_level_per_eV_per_atom": 0.44, "mean_states_per_eV_per_atom_in_ranges_from_the_fermi_level": {"−1.5 to 0 eV": 0.62, "−0.3 to 0 eV": 0.59, "0 to 0.3 eV": 0.31, "0 to 1.5 eV": 0.43}, "shares_at_the_fermi_level_percent": {"U 5f": 43, "Te 5p": 26, "In 5s": 13, "U 6d": 7, "In 5p": 3, "Sn 5p": 3, "Sn 5s": 2, "Te 5s": 1, "the rest": 2}, "states_at_the_fermi_level_per_eV_per_atom_of_its_element": {"In 5s": 0.23, "In 5p": 0.054, "U 6d": 0.24, "U 5f": 1.51, "Sn 5s": 0.079, "Sn 5p": 0.096, "Te 5s": 0.01, "Te 5p": 0.23}}, "structure": {"cell": {"a": 7.815, "b": 4.386, "c": 8.128, "beta": 107.79}, "sites": [["In", "1a", 0, 0, 0], ["In", "1e", 0.5, 0.5, 0], ["U", "1f", 0, 0.5, 0.5], ["Sn", "1g", 0.5, 0, 0.5], ["Te", "2m", 0.2364, 0, 0.7322], ["Te", "2n", 0.2455, 0.5, 0.262]], "relaxed_in": "r²SCAN+rVV10", "starting_structure": "a calculated one from the Alexandria database"}, "ground_state": {"method": "r²SCAN+rVV10", "program": "our DFT code", "energy_above_hull_meV_per_atom": 99, "magnetic_order": "antiferromagnetic"}, "notes_on_the_results": {"notes": ["Part of In 5p lies far down, among the s bands, which pull its lower mark down to −11.3 eV, and can pull its centre too, which comes out at −4.41 eV, so neither is given as a value.", "Part of U 6d lies far down, among the s bands, which pull its lower mark down to −10.8 eV, and can pull its centre too, which comes out at −3.48 eV, so neither is given as a value.", "Part of Sn 5p lies far down, among the s bands, which pull its lower mark down to −9.9 eV, and can pull its centre too, which comes out at −3.65 eV, so neither is given as a value.", "Energies are from the Fermi level, and states are counted down to −12 eV, or −17 for In 5s, In 5p, U 6d, Sn 5s, Sn 5p, Te 5s and Te 5p. A shell may have gaps between its marks, so its centre is a mean and needn't be a level. Weight in a distant band can pull a mark far out, and the centre too.", "Within 1.5 eV of the Fermi level the density of states, per eV and atom and averaged over about 0.1 eV, is highest (1.10) at −0.60 eV. It stays above half of that from −1.03 to −0.08 eV. Within 1.5 eV of the Fermi level it is lowest (0.031) at +0.65 eV.", "The remaining notes are on the crystal's structure and ground state.", "The ground state's moments on uranium are the spins alone, without the orbital moments that spin–orbit coupling brings. The real moments on uranium, and their order, may be quite different, and in many such metals they vanish."]}, "run_times": {"this_property": ["Our DFT code, r²SCAN+rVV10 single point with density of states (16 atoms, 96 k-points, 525-point k-mesh for the density of states, spin-polarised): 4.0 min on 16 vCPUs (Intel Xeon)."]}}